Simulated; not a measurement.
{"formula": "K4HfSe4", "space_group": "P4_2/nmc", "property": "band gap", "method": {"name": "HSE06, without phonons or spin–orbit coupling, but for the values that name the coupling", "program": "dft", "known_error": "In our tests on 150 semiconductors to which it gave 1 to 4 eV, HSE06 missed the measured gap by 0.3 eV on average, and was up to about 1 eV too narrow in ionic ones."}, "notes": ["The change that spin–orbit coupling makes to the gap is from HSE06 made self-consistent with it."], "caution": "The crystal's structure or ground state is in some doubt; see the notes after the results.", "values": {"band_gap_eV": 3.69, "gap_type": "direct", "valence_top_at": "Γ", "conduction_bottom_at": "Γ", "least_direct_gap_eV": 3.69, "band_gap_with_spin_orbit_eV": 3.66, "least_direct_gap_with_spin_orbit_eV": 3.66}, "structure": {"origin_choice": 2, "cell": {"a": 9.177, "c": 7.269}, "sites": [["K", "8g", 0.25, 0.0269, 0.6037], ["Hf", "2a", 0.75, 0.25, 0.75], ["Se", "8g", 0.25, 0.5281, 0.0505]], "relaxed_in": "r²SCAN+rVV10", "starting_structure": "a calculated one from the Alexandria database"}, "ground_state": {"method": "r²SCAN+rVV10", "program": "dft", "energy_above_hull_meV_per_atom": 6, "band_gap_eV": 3.24, "band_gap_with_spin_orbit_eV": 3.22, "magnetic_order": "none"}, "notes_on_the_results": {"notes": ["The remaining notes are on the crystal's structure and ground state.", "The crystal lies 6 meV per atom above another structure of this formula, one built by analogy with a form of K₄SnSe₄, in space group Pnma."]}, "run_times": {"this_property": ["HSE06 single point with band energies (18 atoms, 8 k-points, bands at 2 k-points): 23 s on 16 vCPUs (AMD EPYC).", "HSE06 single point (18 atoms, 8 k-points): 27 s on 16 vCPUs (Intel Xeon).", "HSE06+SOC single point (18 atoms, 8 k-points): 66 s on 32 vCPUs (Intel Xeon).", "Together these used 49 vCPU-minutes."]}}